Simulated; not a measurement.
{"formula": "Mg2GaSbN4", "space_group": "Pmn2_1", "property": "point defect", "of": {"defect": "interstitial H"}, "method": {"name": "r²SCAN supercell at one k-point, searched from several starting structures in PBEsol, corrected for its size, and set against HSE06's band edges", "program": "VASP 6.6.1, with our DFT code for the band edges and the permittivity, and pydefect 0.10.1 for the correction", "known_error": "Hydrogen's levels were 0.07 eV from measured ones on average in eight semiconductors; formation energies were 0.5 eV off for Schottky and Frenkel pairs, nearly all in halides, and a like calculation of neutral oxygen vacancies was 0.8 eV off."}, "notes": ["Charges from +1 to −1 were calculated, in a supercell of 64 atoms whose images lie 10.3 Å apart. There, at one mean-value k-point, away from Γ, VASP relaxed eleven defect structures with PBEsol, and then, with r²SCAN, the best at each charge that the defect held. A relaxation stops, often at its first step in the second functional, once it is predicted to gain under 4 meV more in the first or 8 meV in the second, and that gain is counted. One that runs out of steps may have up to 50 meV left. The size correction (after Kumagai and Oba) uses a static permittivity of 7.9 to 9.8 by axis.", "Only its likeliest places were calculated, so a lower one may have been missed. Only the nearest neighbours are listed, so longer bonds may be left out. HSE06 often makes so wide a gap too narrow, by a few tenths of an eV or, in the widest, by over 2 eV, so levels may lie further from one edge or both than is given, and one just inside the true gap may be missed. The edges' error also passes into the formation energies of charged states, and of those with a shallow or localised carrier.", "The remaining notes are on the crystal's structure and ground state.", "The gap in r²SCAN is typically 20 to 30% too narrow, by our tests."], "structure": {"cell": {"a": 6.55, "b": 5.872, "c": 5.34}, "sites": [["Mg", "4b", 0.2497, 0.1658, 0], ["Ga", "2a", 0, 0.3377, 0.4949], ["Sb", "2a", 0, 0.6579, 0.9945], ["N", "2a", 0, 0.3436, 0.1298], ["N", "2a", 0, 0.6499, 0.6212], ["N", "4b", 0.2482, 0.1757, 0.6063]], "relaxed_in": "r²SCAN", "starting_structure": "a calculated one from the Alexandria database"}, "values": {"host_band_gap_eV": 2.64, "stable_charges": [1, 0], "transition_levels": [{"charges": "+1/0", "above_valence_band_eV": 2.61, "below_conduction_band_eV": 0.03, "kind": "shallow donor"}], "formation_energy_with_fermi_level_at_valence_band_top_eV": {"+1": -0.76, "0": 1.85, "-1": 4.69}, "formation_energy_with_fermi_level_in_mid_gap_eV": 0.56, "growth_for_these_energies": {"favours_the_defect": "most", "chemical_potentials_from_elements_at_0_K_eV": {"H": -0.71}, "in_equilibrium_with": ["H₂ gas at 1000 K and 1 bar"]}}, "ground_state": {"method": "r²SCAN", "program": "our DFT code", "energy_above_hull_meV_per_atom": 0, "magnetic_order": "none"}, "notes_on_the_results": {"notes": ["Aligned by the mean electrostatic potential, HSE06's valence-band top lies 0.58 eV below r²SCAN's, and its conduction-band bottom 0.20 eV above r²SCAN's, whose gap is 1.86 eV with the supercell's settings. These values leave out spin–orbit coupling, which hardly changes the ground state's gap. Unless it is said below, a deep level stays put while those edges move, so its depth changes by that edge's shift.", "The level (+1/0) is shallow: no deeper state of its electron was found by a search that began in PBEsol, and a hydrogen-like model with a calculated band mass of 0.2 free-electron masses binds it by roughly 0.034 eV. No negative state was found to be stable in the gap (though the crossing (+1/−1) lies only 0.08 eV inside the conduction band).", "At a charge of +1, it has 1 N at 1.05 Å.", "At a charge of −1 it or the atoms near it can rearrange, but the best such structure that was found misses being stable by 0.20 eV where it comes nearest: it has 1 Sb at 1.88 Å and 2 Mg at 1.99 Å.", "H₂ is taken as no richer than at 1000 K and 1 bar, and all else is at 0 K. With the Fermi level less than 0.76 eV above the valence-band top its energy is below zero, so it would form until it had pushed the Fermi level back."]}, "run_times": {"this_property": ["Our DFT code, r²SCAN single point (16 atoms, 48 k-points): 5 s on 4 vCPUs (AMD EPYC 9R45).", "Our DFT code, HSE06 single point with band energies (16 atoms, 54 k-points, bands at 2 k-points): 60 s on 16 vCPUs (AMD EPYC).", "Our DFT code, r²SCAN single point with band energies (16 atoms, 108 k-points, bands at 4 k-points): 16 s on 4 vCPUs (AMD EPYC).", "Our DFT code, r²SCAN DFPT Γ-point phonons, permittivity and Born charges with their ground state (16 atoms, 72 k-points, 336-point k-mesh for the density and further k-points of its own for the field's response): 1.8 min on 16 vCPUs (AMD EPYC).", "pydefect, finite-size charge corrections, 14 runs: 2 s each on 4 vCPUs (Intel Xeon), summing to 28 s.", "Its runs, timed or not, include those on the perfect crystal, and any on an element, but not those behind its hull of competing phases."]}}